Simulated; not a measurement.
{"formula": "CrMnRhZn", "space_group": "F-43m", "property": "Bader charges", "method": {"name": "r²SCAN, with Bader's analysis of the density", "program": "our DFT code", "known_error": "In our tests on over 100 crystals, our DFT code's and VASP's mean charges of an element differed by 0.01 e in the median, and by about 0.3 e at most, in perchlorates, where our DFT code's match a calculation with all the electrons."}, "notes": ["A Bader charge is not an oxidation state: in a salt it's usually smaller, and in an alloy it also counts how the atoms share the space.", "Our own script averages the atoms' charges, and gives any maximum of the density on a bond between two like atoms of a non-metal or metalloid to those atoms.", "Electrons between the atoms, as in an electride, count as an atom's unless the density has a maximum there.", "The remaining notes are on the crystal's structure and ground state.", "r²SCAN puts the magnetic metals Cr, Fe and Co too low in energy beside many of their compounds, so one that has been made can seem unstable, most of all where that element is among its competing phases.", "r²SCAN can give a metal moments that are too large, or that the real one lacks, and can choose the wrong order."], "structure": {"cell": {"a": 6.053}, "sites": [["Cr", "4a", 0, 0, 0], ["Mn", "4c", 0.25, 0.25, 0.25], ["Rh", "4b", 0.5, 0.5, 0.5], ["Zn", "4d", 0.75, 0.75, 0.75]], "relaxed_in": "r²SCAN", "starting_structure": "a calculated one from the Alexandria database"}, "values": {"mean_charges_e": {"Cr": 0.58, "Mn": 0.46, "Rh": -1.08, "Zn": 0.03}, "mean_basin_volumes_Å3": {"Cr": 12.1, "Mn": 11.9, "Rh": 18.9, "Zn": 12.6}}, "ground_state": {"method": "r²SCAN", "program": "our DFT code", "energy_above_hull_meV_per_atom": 25, "magnetic_order": "ferrimagnetic"}, "run_times": {"this_property": ["Our DFT code, r²SCAN single point with Bader charges (4 atoms, 16×16×16 k-mesh, spin-polarised): 95 s on 4 vCPUs (Intel Xeon)."]}}